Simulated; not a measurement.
{"formula": "FeAsS", "space_group": "P2_1/c", "property": "infrared spectrum", "method": {"name": "r²SCAN, from the harmonic vibrations at Γ and the Born charges", "program": "dft", "known_error": "In our tests of r²SCAN on 200 measured infrared and Raman lines of 41 crystals, half of the frequencies were within 1.6% and nine in ten within 7%, soft ones worst, but no intensity was compared with a measurement."}, "notes": ["By symmetry, the optical modes are 9Ag + 9Bg, seen in Raman spectra alone; and 8Au + 7Bu, seen in infrared spectra alone.", "The lines are at their harmonic, transverse frequencies. Stability away from Γ wasn't calculated. Intensities are areas, averaged over directions and for a mole of the formula as it's written. A relative one has the largest as 100, and is null where symmetry forbids the line. Brackets give the direction of the field that is absorbed. Only the main shares of the kinetic energy are given. A line with no motion named may still stretch bonds."], "caution": "Some of these results are doubtful; see the notes after them.", "structure": {"cell": {"a": 5.697, "b": 5.643, "c": 5.714, "beta": 111.72}, "sites": [["Fe", "4e", 0.2126, 0.0087, 0.2038], ["As", "4e", 0.3527, 0.6304, 0.1288], ["S", "4e", 0.1523, 0.1304, 0.8225]], "relaxed_in": "r²SCAN", "starting_structure": "a measured one from the Crystallography Open Database"}, "values": {"infrared_active_lines": 15, "strongest_line_cm-1": 374, "its_intensity_km_per_mol": 592, "total_intensity_km_per_mol": 2561, "highest_polar_longitudinal_frequency_cm-1": 484, "lines": [{"frequency_cm-1": 149, "symmetry": "Ag", "relative_intensity": null, "raman_active": true, "kinetic_energy": "As 79%"}, {"frequency_cm-1": 154, "symmetry": "Bg", "relative_intensity": null, "raman_active": true, "kinetic_energy": "As 72%, S 16%"}, {"frequency_cm-1": 183, "symmetry": "Au (∥ b)", "relative_intensity": 2, "raman_active": false, "kinetic_energy": "As 86%"}, {"frequency_cm-1": 185, "symmetry": "Au (∥ b)", "relative_intensity": 0, "raman_active": false, "kinetic_energy": "As 76%, Fe 17%"}, {"frequency_cm-1": 186, "symmetry": "Ag", "relative_intensity": null, "raman_active": true, "kinetic_energy": "As 82%"}, {"frequency_cm-1": 188, "symmetry": "Bg", "relative_intensity": null, "raman_active": true, "kinetic_energy": "As 77%, Fe 16%"}, {"frequency_cm-1": 211, "symmetry": "Bg", "relative_intensity": null, "raman_active": true, "kinetic_energy": "As 84%"}, {"frequency_cm-1": 212, "symmetry": "Ag", "relative_intensity": null, "raman_active": true, "kinetic_energy": "As 93%"}, {"frequency_cm-1": 223, "symmetry": "Bu (⊥ b)", "relative_intensity": 2, "raman_active": false, "kinetic_energy": "As 98%"}, {"frequency_cm-1": 244, "symmetry": "Bu (⊥ b)", "relative_intensity": 47, "raman_active": false, "kinetic_energy": "As 53%, Fe 32%, S 15%"}, {"frequency_cm-1": 260, "symmetry": "Ag", "relative_intensity": null, "raman_active": true, "kinetic_energy": "S 40%, Fe 39%, As 21%"}, {"frequency_cm-1": 264, "symmetry": "Au (∥ b)", "relative_intensity": 5, "raman_active": false, "kinetic_energy": "Fe 52%, As 25%, S 23%"}, {"frequency_cm-1": 267, "symmetry": "Au (∥ b)", "relative_intensity": 34, "raman_active": false, "kinetic_energy": "Fe 59%, As 34%"}, {"frequency_cm-1": 272, "symmetry": "Bg", "relative_intensity": null, "raman_active": true, "kinetic_energy": "Fe 39%, As 34%, S 28%"}, {"frequency_cm-1": 278, "symmetry": "Ag", "relative_intensity": null, "raman_active": true, "kinetic_energy": "Fe 69%, As 17%"}, {"frequency_cm-1": 281, "symmetry": "Bu (⊥ b)", "relative_intensity": 62, "raman_active": false, "kinetic_energy": "As 53%, Fe 38%"}, {"frequency_cm-1": 282, "symmetry": "Au (∥ b)", "relative_intensity": 6, "raman_active": false, "kinetic_energy": "Fe 70%, As 24%"}, {"frequency_cm-1": 293, "symmetry": "Bg", "relative_intensity": null, "raman_active": true, "kinetic_energy": "Fe 77%, As 18%"}, {"frequency_cm-1": 294, "symmetry": "Bu (⊥ b)", "relative_intensity": 2, "raman_active": false, "kinetic_energy": "Fe 99%"}, {"frequency_cm-1": 331, "symmetry": "Ag", "relative_intensity": null, "raman_active": true, "kinetic_energy": "Fe 71%, S 26%"}, {"frequency_cm-1": 342, "symmetry": "Bg", "relative_intensity": null, "raman_active": true, "kinetic_energy": "Fe 94%"}, {"frequency_cm-1": 353, "symmetry": "Ag", "relative_intensity": null, "raman_active": true, "kinetic_energy": "S 66%, Fe 32%"}, {"frequency_cm-1": 355, "symmetry": "Bg", "relative_intensity": null, "raman_active": true, "kinetic_energy": "S 57%, Fe 40%", "motion": "stretches Fe–S"}, {"frequency_cm-1": 356, "symmetry": "Au (∥ b)", "relative_intensity": 0, "raman_active": false, "kinetic_energy": "S 84%", "motion": "stretches Fe–S"}, {"frequency_cm-1": 360, "symmetry": "Ag", "relative_intensity": null, "raman_active": true, "kinetic_energy": "S 49%, Fe 47%", "motion": "stretches Fe–S"}, {"frequency_cm-1": 371, "symmetry": "Bu (⊥ b)", "relative_intensity": 11, "raman_active": false, "kinetic_energy": "S 94%"}, {"frequency_cm-1": 372, "symmetry": "Au (∥ b)", "relative_intensity": 37, "raman_active": false, "kinetic_energy": "S 78%, Fe 19%"}, {"frequency_cm-1": 374, "symmetry": "Bu (⊥ b)", "relative_intensity": 100, "raman_active": false, "kinetic_energy": "S 68%, Fe 31%", "motion": "stretches Fe–S"}, {"frequency_cm-1": 395, "symmetry": "Bg", "relative_intensity": null, "raman_active": true, "kinetic_energy": "S 85%"}, {"frequency_cm-1": 415, "symmetry": "Ag", "relative_intensity": null, "raman_active": true, "kinetic_energy": "S 84%, Fe 16%", "motion": "stretches Fe–S"}, {"frequency_cm-1": 448, "symmetry": "Bu (⊥ b)", "relative_intensity": 82, "raman_active": false, "kinetic_energy": "S 72%, Fe 27%", "motion": "stretches Fe–S"}, {"frequency_cm-1": 449, "symmetry": "Au (∥ b)", "relative_intensity": 41, "raman_active": false, "kinetic_energy": "S 70%, Fe 30%", "motion": "stretches Fe–S"}, {"frequency_cm-1": 452, "symmetry": "Bg", "relative_intensity": null, "raman_active": true, "kinetic_energy": "S 92%", "motion": "stretches Fe–S"}]}, "ground_state": {"method": "r²SCAN", "program": "dft", "energy_above_hull_meV_per_atom": 5, "magnetic_order": "none"}, "notes_on_the_results": {"notes": ["The second strongest line, at 448 cm⁻¹, is 82% as strong as the strongest, so a small error could make them change places.", "The Born charges, as means over directions and each element's atoms, are −5.55 for Fe, 3.14 for As and 2.41 for S.", "The remaining notes are on the crystal's structure and ground state.", "At its size, the gap in r²SCAN is typically 20 to 40% too narrow, by our tests, and can be under half the real one."]}, "run_times": {"this_property": ["r²SCAN DFPT Γ-point phonons, permittivity and Born charges with their ground state (12 atoms, 150 k-points, further k-points of its own for the field's response): 57 s on 16 vCPUs (AMD EPYC)."]}}